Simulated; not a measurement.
{"formula": "Na2ZrSeS2", "space_group": "C2/m", "property": "band gap", "method": {"name": "HSE06, without phonons or spin–orbit coupling, but for the values that name the coupling", "program": "dft", "known_error": "In our tests on 150 semiconductors to which it gave 1 to 4 eV, HSE06 missed the measured gap by 0.3 eV on average, and was up to about 1 eV too narrow in ionic ones."}, "notes": ["In our tests on 16 gaps under 4 eV, HSE06 with the coupling was 0.2 eV narrower than measured on average, and it can be 1 eV narrower in an ionic crystal.", "Coordinates of k are in the reciprocal axes of the conventional cell."], "structure": {"cell": {"a": 6.728, "b": 11.809, "c": 7.077, "beta": 109.12}, "sites": [["Na", "2a", 0, 0, 0], ["Na", "2d", 0, 0.5, 0.5], ["Na", "4g", 0, 0.3357, 0], ["Zr", "4h", 0, 0.1744, 0.5], ["Se", "4i", 0.221, 0, 0.7291], ["S", "8j", 0.2435, 0.1814, 0.2816]], "relaxed_in": "r²SCAN", "starting_structure": "a calculated one from the Open Quantum Materials Database"}, "values": {"band_gap_eV": 2.53, "gap_type": "indirect", "valence_top_at": "Γ", "conduction_bottom_at": "zone-boundary point k = (0, 1, 0)", "least_direct_gap_eV": 2.77, "least_direct_gap_at": "zone-boundary point k = (0.5, 0.5, −0.5)", "band_gap_with_spin_orbit_eV": 2.47}, "ground_state": {"method": "r²SCAN", "program": "dft", "energy_above_hull_meV_per_atom": 5, "band_gap_eV": 2.01, "magnetic_order": "none"}, "notes_on_the_results": {"notes": ["The gap with spin–orbit coupling is HSE06's, less the 0.06 eV that the coupling takes from the gap in r²SCAN on this structure."]}, "run_times": {"this_property": ["HSE06 single point with band energies (12 atoms, 36 k-points, bands at 5 k-points): 13 s on 16 vCPUs (Intel Xeon).", "r²SCAN+SOC single point with band energies (12 atoms, 36 k-points, with a search for the band edges over many further k-points): 13 s on 16 vCPUs (Intel Xeon).", "Together these used 6.9 vCPU-minutes.", "Of these, the runs added for a study of the band edges with spin–orbit coupling (methods run: r²SCAN+SOC) used 3.5 vCPU-minutes.", "A calculation may also rest on runs that weren't added for it."]}}